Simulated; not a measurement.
{"formula": "C16H10FNOS", "space_group": "P-1", "property": "relaxed structure and formation energy", "method": {"name": "r²SCAN+rVV10", "program": "dft", "known_error": "On molecular and organic crystals with hydrogen in our tests, none with a Hubbard U, it put 14 formation energies 0.1 eV per atom below their measured enthalpies, and made volumes 5% too small, on average. Its competing phases and elements may have used any of our builds. Put on one zero, their energies agreed within 0.13 meV per atom in nine of ten, but about one magnetic run in fifty ended in another state."}, "notes": ["The hull is built from a list of measured and predicted phases of these elements, in the same method. Most of those were relaxed by a learned potential and then loosely by DFT, which in a few left the potential's cell as it was.", "The formation energy leaves out zero-point energy, which matters with so much hydrogen.", "The cohesive energy is relative to free atoms, and not to free molecules.", "An organic compound can lie far above the hull and still keep, since its bonds change only over high barriers.", "The groups are judged by their atoms' distances, and leave out bonds to metals.", "A label such as C1 counts that element's sites, in the structure's order.", "The formation energy is relative to graphite, H₂ molecules, O₂ molecules, N₂ molecules, orthorhombic S₈ and F₂ molecules.", "Our list of phases has no other structure of this formula, so none was compared.", "In a crystal of molecules, the gap in r²SCAN+rVV10 was typically 35 to 45% narrower than by G₀W₀ in our tests."], "values": {"formation_energy_eV_per_atom": -0.042, "energy_above_hull_meV_per_atom": 300, "cohesive_energy_eV_per_atom": 5.32, "band_gap_eV": 2.49, "gap_is_direct": false, "least_direct_gap_eV": 2.61, "density_g_per_cm3": 1.45, "volume_Å3_per_atom": 10.81, "magnetic_order": "none", "covalent_groups_of_non_metals_per_formula_unit": {"C16H10FNOS": 1}, "dimensions_of_bonding": 0, "is_polar": false, "nearest_neighbours_Å": {"C–H": 1.08, "C–N": 1.16, "C–O": 1.24, "C–F": 1.35, "C–C": 1.36, "C–S": 1.71}, "neighbours": {"C1, C4, C5, C6, C7, C8, C12, C13, C14 and C15": "1 H at 1.08 Å and 2 C at 1.36 to 1.45 Å (C–C–C 118 to 122°)", "C2 and C11": "3 C at 1.40 to 1.48 Å", "C3": "1 O at 1.24 Å and 2 C at 1.45 and 1.48 Å", "C9": "2 C at 1.36 and 1.47 Å (121° apart) and 1 S at 1.78 Å", "C10": "1 F at 1.35 Å and 2 C at 1.38 Å", "C16": "1 N at 1.16 Å and 1 S at 1.71 Å (N–C–S 170°)", "H1, H2, H3, H4, H5, H6, H7, H8, H9 and H10": "1 C at 1.08 Å", "O": "1 C at 1.24 Å", "N": "1 C at 1.16 Å", "S": "2 C at 1.71 and 1.78 Å (100° apart)", "F": "1 C at 1.35 Å"}, "lowest_mixture_of_other_formulas": [{"formula": "C", "share_of_atoms": 0.5}, {"formula": "NH4F", "space_group": "P-43m", "share_of_atoms": 0.2, "formation_energy_eV_per_atom": -0.962, "structure_is_from": "our own calculations"}, {"formula": "CH4", "space_group": "I-43m", "share_of_atoms": 0.167, "formation_energy_eV_per_atom": -0.258, "structure_is_from": "the Materials Project"}, {"formula": "H2O", "space_group": "R-3", "share_of_atoms": 0.1, "formation_energy_eV_per_atom": -1.067, "structure_is_from": "the Materials Project"}, {"formula": "S", "share_of_atoms": 0.033}], "energy_above_that_mixture_meV_per_atom": 300}, "structure": {"cell": {"a": 8.699, "b": 8.951, "c": 9.411, "alpha": 86.97, "beta": 75.43, "gamma": 66.29}, "sites": [["C", "2i", 0.033, 0.0985, 0.3017], ["C", "2i", 0.047, 0.1681, 0.4249], ["C", "2i", 0.0978, 0.6784, 0.5063], ["C", "2i", 0.1038, 0.6107, 0.3676], ["C", "2i", 0.1625, 0.9532, 0.2339], ["C", "2i", 0.1947, 0.0897, 0.4785], ["C", "2i", 0.2113, 0.5331, 0.0406], ["C", "2i", 0.2137, 0.481, 0.9035], ["C", "2i", 0.2458, 0.4824, 0.2937], ["C", "2i", 0.2565, 0.3166, 0.879], ["C", "2i", 0.2546, 0.4214, 0.1488], ["C", "2i", 0.2985, 0.2022, 0.983], ["C", "2i", 0.2994, 0.2558, 0.1181], ["C", "2i", 0.3086, 0.8753, 0.2882], ["C", "2i", 0.3251, 0.9444, 0.4097], ["C", "2i", 0.427, 0.7365, 0.7665], ["H", "2i", -0.0045, 0.662, 0.3181], ["H", "2i", 0.0814, 0.8411, 0.7394], ["H", "2i", 0.1509, 0.9023, 0.1372], ["H", "2i", 0.2092, 0.1401, 0.5737], ["H", "2i", 0.1791, 0.6611, 0.0624], ["H", "2i", 0.1846, 0.5641, 0.8166], ["H", "2i", 0.3282, 0.0753, 0.958], ["H", "2i", 0.3319, 0.1685, 0.2012], ["H", "2i", 0.4091, 0.7605, 0.2363], ["H", "2i", 0.4393, 0.8843, 0.4513], ["O", "2i", 0.2191, 0.6068, 0.5651], ["N", "2i", 0.3087, 0.8316, 0.849], ["S", "2i", 0.4244, 0.3958, 0.3745], ["F", "2i", 0.2603, 0.2642, 0.7456]], "relaxed_in": "r²SCAN+rVV10", "before_relaxation": {"source": "a measured one from the Crystallography Open Database", "space_group": "P-1", "cell": {"a": 9.129, "b": 9.271, "c": 9.583, "alpha": 89.47, "beta": 78.65, "gamma": 63.7}, "sites": [["C", "2i", 0.031, 0.0962, 0.3014], ["C", "2i", 0.0428, 0.1672, 0.4228], ["C", "2i", 0.1017, 0.6777, 0.5098], ["C", "2i", 0.1097, 0.6068, 0.3707], ["C", "2i", 0.1607, 0.9531, 0.234], ["C", "2i", 0.1862, 0.0915, 0.4767], ["C", "2i", 0.2191, 0.5218, 0.0441], ["C", "2i", 0.2205, 0.4669, 0.9094], ["C", "2i", 0.2467, 0.4828, 0.2955], ["C", "2i", 0.2534, 0.3099, 0.8869], ["C", "2i", 0.2533, 0.419, 0.152], ["C", "2i", 0.2866, 0.2045, 0.9904], ["C", "2i", 0.2874, 0.2593, 0.123], ["C", "2i", 0.3033, 0.8786, 0.2881], ["C", "2i", 0.3171, 0.9479, 0.4074], ["C", "2i", 0.4283, 0.727, 0.7755], ["H", "2i", 0.0144, 0.6504, 0.3326], ["H", "2i", 0.0653, 0.8543, 0.7349], ["H", "2i", 0.1521, 0.9069, 0.1523], ["H", "2i", 0.1949, 0.1365, 0.5591], ["H", "2i", 0.1948, 0.6293, 0.0623], ["H", "2i", 0.1996, 0.5355, 0.8366], ["H", "2i", 0.3082, 0.0979, 0.9715], ["H", "2i", 0.311, 0.1887, 0.1942], ["H", "2i", 0.3901, 0.7812, 0.2435], ["H", "2i", 0.4145, 0.8986, 0.4423], ["O", "2i", 0.2195, 0.6082, 0.5691], ["N", "2i", 0.3207, 0.8134, 0.8625], ["S", "2i", 0.4289, 0.397, 0.3695], ["F", "2i", 0.2553, 0.2552, 0.7548]]}}, "measured": ["Measured at an unlisted temperature: a = 9.129 Å, b = 9.271 Å, c = 9.583 Å, α = 89.47°, β = 78.65° and γ = 63.70° (Dwivedi et al., Chem. Commun., 2017; COD 7120679). The relaxed volume is 8.7% smaller. In the measured cell, the relaxed fractional coordinates put every atom but H within 0.22 Å of its measured place, and every H within 0.33 Å. A measured place of H is often rough, above all where it was found with X-rays, which hardly see H and put it too near the atom that it is bonded to. One C atom's nearest N in the measured crystal lies at 1.14 Å, and in the relaxed one those two lie 1.16 Å apart. Either the calculation or the measurement may be at fault, since published coordinates are often much less sure than the cell."], "notes_on_the_results": {"notes": ["DFT reaches this structure both by itself and after a learned potential has taken the relaxation's first steps. No distortion of lower symmetry was looked for, except any that an order of spins or orbitals brings, so the crystal may be unstable against one.", "Its volume ends 9% smaller than in the measured structure from which it began. The calculation leaves out thermal and zero-point expansion.", "The strongest bonds, judged by their lengths, form separate C₁₆H₁₀ONSF groups, and the shortest contact between those is H–H at 2.21 Å. Between atoms other than H it is C–C at 3.27 Å.", "The NH₄F in the mixture lies 11 meV per atom below a measured form, which is in space group P6_3mc (COD 2107259).", "No moments survive from a start with parallel spins.", "The band gap is indirect, from the zone-boundary point k = (0, 0, 0.5) to a point near k = (0.09, 0.49, −0.22). The least direct gap lies at the zone-boundary point k = (0, 0.5, −0.5). Here k is in the reciprocal axes of the conventional cell."]}, "run_times": {"relaxation_and_ground_state": ["The learned potential PET-MAD, first guess at the structure, which DFT may not use (60 atoms): 53 s on 4 vCPUs (AMD EPYC).", "r²SCAN+rVV10 single point, 2 runs (60 atoms, 18 k-points, spin-polarised): 14 to 19 s each on 16 vCPUs (AMD EPYC).", "r²SCAN+rVV10 relaxation, 5 runs (60 atoms): from 10 s (18 k-points, 2 steps) to 40 s (18 k-points, 15 steps) on 16 vCPUs (AMD EPYC), summing to 1.9 min.", "r²SCAN+rVV10 single point with band energies, 3 runs (60 atoms, 18 k-points): from 12 s (bands at 15 k-points) to 29 s (bands at 98 k-points) on 16 vCPUs (AMD EPYC), summing to 57 s.", "Together these used 58 vCPU-minutes."]}}